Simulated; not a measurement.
{"formula": "Ru", "space_group": "P6_3/mmc", "property": "phonon spectrum", "method": {"name": "harmonic phonons by finite displacements in r²SCAN", "program": "The DFT code for the forces and phonopy 4.13 for the interpolation, with our own scripts for the force constants and sums", "known_error": "In our tests on crystals that r²SCAN makes metals without moments, the entropy at 298 K was typically 2% from the measured one and at worst 13% too low (13 crystals), the highest optical frequency at Γ, without any longitudinal shift, typically 4% and at worst 14% (14), and the zone's boundary wasn't tested."}, "notes": ["The force constants are from frozen waves at 8 distinct wavevectors, on a superlattice that is at least 10 Å across.", "The electrons are smeared by 0.15 eV, which weakens any anomaly that comes from the Fermi surface.", "The zone's boundary is listed only where a wave doubles the cell.", "The sums over the modes are given whether or not the crystal survives to each temperature, and leave out anharmonicity, thermal expansion and the electrons' part.", "The k-points can move a metal's low modes far: in our tests a denser mesh raised one by half in one metal, and made a large imaginary one real in another.", "An instability that the Fermi surface causes between the calculated wavevectors could be missed, as could a weak one to a uniform strain.", "The Debye temperature is that of a Debye spectrum with the same mean frequency, and can lie far from the usual one, which rests on the sound waves.", "The dispersion's lines are in the reciprocal axes of the conventional cell, and run from Γ up to the wave that doubles the primitive cell. A point with * is interpolated, which is least sure for the lowest branches, and can make a real mode imaginary.", "The remaining notes are on the crystal's structure and ground state.", "A crystal with this formula and space group has been made, but this one began from another, predicted structure, and needn't have the same arrangement of atoms."], "values": {"has_imaginary_modes": false, "highest_frequency_cm-1": 251, "optical_frequencies_at_gamma_cm-1": [107, 107, 141, 141, 157, 157, 196, 219, 231], "frequencies_at_zone_boundary_cm-1": {"M": [59, 104, 115, 115, 144, 152, 170, 175, 186, 206, 214, 241], "A": [65, 65, 65, 65, 129, 129, 146, 146, 146, 146, 209, 209], "L": [118, 118, 122, 122, 143, 143, 182, 182, 189, 189, 224, 224]}, "dispersion_cm-1": {"(ζ, 0, 0)": {"ζ = 0": [0, 0, 0, 107, 107, 141, 141, 157, 157, 196, 219, 231], "ζ = 1/8*": [69, 74, 129, 130, 150, 155, 155, 171, 183, 208, 212, 227], "ζ = 1/4": [118, 118, 146, 152, 176, 177, 183, 186, 197, 212, 224, 246], "ζ = 3/8*": [113, 122, 126, 135, 157, 173, 174, 181, 187, 212, 217, 248], "ζ = 1/2": [59, 104, 115, 115, 144, 152, 170, 175, 186, 206, 214, 241]}, "(ζ, ζ, 0)": {"ζ = 0": [0, 0, 0, 107, 107, 141, 141, 157, 157, 196, 219, 231], "ζ = 1/6*": [133, 136, 153, 162, 177, 187, 187, 194, 204, 212, 218, 242], "ζ = 1/4": [133, 135, 154, 159, 175, 186, 188, 193, 202, 221, 228, 233], "ζ = 1/3*": [144, 162, 167, 167, 169, 169, 190, 190, 205, 221, 233, 233], "ζ = 1/2": [59, 104, 115, 115, 144, 152, 170, 175, 186, 206, 214, 241]}, "(0, 0, ζ)": {"ζ = 0": [0, 0, 0, 107, 107, 141, 141, 157, 157, 196, 219, 231], "ζ = 1/8*": [16, 16, 32, 103, 103, 141, 141, 156, 156, 191, 218, 228], "ζ = 1/4*": [32, 32, 65, 94, 94, 142, 142, 153, 153, 178, 213, 221], "ζ = 3/8*": [49, 49, 81, 81, 98, 143, 143, 149, 149, 157, 209, 213], "ζ = 1/2": [65, 65, 65, 65, 129, 129, 146, 146, 146, 146, 209, 209]}}, "density_of_states": {"bin_width_cm-1": 20, "percent_of_modes": [0, 0, 0, 1, 1, 5, 15, 15, 15, 19, 15, 11, 2]}, "mean_frequency_cm-1": 174, "debye_temperature_of_the_mean_frequency_K": 334, "widest_gap_cm-1": 0, "zero_point_energy_meV_per_atom": 32.4, "vibrational_free_energy_meV_per_atom": {"50 K": 32, "100 K": 30, "200 K": 14, "298 K": -13, "600 K": -139, "1000 K": -364}, "vibrational_entropy_J_per_K_mol_atoms": {"50 K": 1.6, "100 K": 8.5, "200 K": 21.7, "298 K": 30.7, "600 K": 47.6, "1000 K": 60.2}, "isochoric_heat_capacity_J_per_K_mol_atoms": {"50 K": 5.0, "100 K": 15.2, "200 K": 21.8, "298 K": 23.5, "600 K": 24.6, "1000 K": 24.8}, "isochoric_specific_heat_at_298_K_J_per_g_K": 0.232, "mean_on_site_force_constant_N_per_m": {"Ru": 190}, "rms_displacement_along_one_axis_at_298_K_Å": {"Ru": 0.055}, "rms_displacement_along_one_axis_at_0_K_Å": {"Ru": 0.032}, "rms_displacement_by_axis_at_298_K_Å": {"Ru": {"c": 0.056, "perpendicular to c": 0.055}}}, "measured": ["Measured on Ru (hexagonal, P63/mmc): Debye temperature 600 K.", "Measured on Ru (A3, P63/mmc): Debye temperature 580 K.", "Measured on Ru (hexagonal, P63/mmc): heat capacity 24.1 J/(mol K), or 24.1 J/(K·mol of atoms) (298 K).", "Measured on Ru (hcp, P63/mmc): heat capacity 23.3 J/(K·mol of atoms) (293 K).", "Measured on Ru (hcp, P63/mmc): heat capacity 24.06 J/(mol K) (298 K).", "Measured on Ru (hcp, P63/mmc): standard entropy 28.9 J/(mol K) (298 K).", "Measured on Ru (hcp, P63/mmc): standard entropy 28.53 J/(mol K), or 28.53 J/(K·mol of atoms) (298 K).", "Measured on Ru (close-packed hexagonal, P63/mmc): standard entropy 6.82 cal/(mol K)."], "structure": {"cell": {"a": 2.688, "c": 8.652}, "sites": [["Ru", "2a", 0, 0, 0], ["Ru", "2c", "1/3", "2/3", 0.25]], "relaxed_in": "r²SCAN", "starting_structure": "a calculated one from the Alexandria database"}, "ground_state": {"method": "r²SCAN", "program": "dft", "energy_above_hull_meV_per_atom": 89, "magnetic_order": "none"}, "notes_on_the_results": {"notes": ["The spectrum has no gap wider than 6 cm⁻¹.", "The remaining notes are on the crystal's structure and ground state.", "Another structure of this formula, a measured one (COD 9017842) in space group P6_3/mmc too but with its atoms arranged differently, lies 88 meV per atom below the crystal."]}, "run_times": {"this_property": ["r²SCAN single point (4 atoms, 4,608 k-points): 37 s on 4 vCPUs (Intel Xeon).", "r²SCAN single point, 18 runs: from 38 s (4 atoms, 4,608 k-points) to 4.6 min (16 atoms, 1,152 k-points) on 16 vCPUs, summing to 36 min.", "phonopy, phonon spectrum and thermal properties from given force constants (4 atoms): 3 s on 4 vCPUs (AMD EPYC).", "phonopy, phonon density of states from given force constants (4 atoms): 2 s on 4 vCPUs (AMD EPYC).", "phonopy, phonon dispersion from given force constants (4 atoms): 2 s on 4 vCPUs (AMD EPYC).", "Together these used 9.8 vCPU-hours."]}}